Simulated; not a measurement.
{"formula": "Sr2CaMoO6", "space_group": "Fm-3m", "property": "large polarons", "method": {"name": "r²SCAN, by Fröhlich's model and Feynman's solution of it, from the band masses, the Born charges and the vibrations at Γ", "program": "dft", "known_error": "In our tests on six simple semiconductors and halides, the electrons' coupling lay within 20% of the value that follows from measurements in five (listed by Devreese, arXiv:cond-mat/0004497) and was half of it in CuCl (whose measured phonon we took from memory), and holes, edges of d or f bands and compounds of Pb, Bi or Po weren't tested."}, "notes": ["Masses are in electron masses, at the polar phonons' energy from each band edge, and α is the Fröhlich coupling. The model leaves out short-range forces, which can trap a carrier whatever its α.", "The remaining notes are on the crystal's structure and ground state.", "A real form can lie above another if it is made at high pressure or temperature. DFT can also misrank two forms, as r²SCAN puts rutile above anatase, and hcp Co above bcc.", "The gap in r²SCAN is typically 20 to 30% too narrow, by our tests."], "caution": "Some of these results are doubtful; see the notes after them.", "structure": {"cell": {"a": 8.247}, "sites": [["Sr", "8c", 0.25, 0.25, 0.25], ["Ca", "4a", 0, 0, 0], ["Mo", "4b", 0.5, 0.5, 0.5], ["O", "24e", 0.2689, 0, 0]], "relaxed_in": "r²SCAN", "starting_structure": "a calculated one from the Materials Project"}, "values": {"electron_frohlich_coupling": null, "electron_polaron_binding_meV": null, "electron_polaron_mass_m_e": null, "hole_frohlich_coupling": null, "hole_polaron_binding_meV": null, "hole_polaron_mass_m_e": null, "mean_longitudinal_polar_phonon_meV": null}, "ground_state": {"method": "r²SCAN", "program": "dft", "energy_above_hull_meV_per_atom": 68, "magnetic_order": "none"}, "notes_on_the_results": {"notes": ["A vibration at Γ is imaginary, at 184i cm⁻¹, so the crystal would distort. That vibration's kinetic energy is 100% O.", "ε∞ is 4.31. What follows is for the undistorted crystal, and leaves out any vibration that stays imaginary with the long wave's own field. By the others, 1/ε∞ − 1/ε₀, as a mean over directions, is 0.243, which is over 1/ε∞, as it can be only in an unstable crystal. The longitudinal polar modes that screen most lie between 16 and 98 meV. One mean stands for them only roughly. Of all this, only ε∞ counts as a value.", "Electrons, at X: the conductivity mass is 0.93, and α uses ⟨√m⟩² = 1.1. Summed over the polar modes, α is 4.47, and with a mean phonon of 49 meV the length √(ħ/2mω) is 8.4 Å. The polaron is bound by 236 meV, and its mass is 4.5. With the band's anisotropy, the coupling is taken to add to the polaron's mass as α = 5.38 would in a round band. By direction and band, the masses run from about 0.65 to 4.4 or more, so one mass stands for them only roughly. None of these numbers for the electrons counts as a value, since the crystal would distort.", "Holes, at Γ: the conductivity mass is 2.2, and α uses ⟨√m⟩² = 2.2, over 3 bands. Summed over the polar modes, α is 6.32, and with a mean phonon of 49 meV the length √(ħ/2mω) is 6.0 Å. The polaron is bound by 352 meV, and its mass is 23. The bands' mixing, which is left out, would make the polaron heavier. By direction and band, the masses run from about 1.1 to 13 or more, so one mass stands for them only roughly. The polaron's binding and mass are unsure, since so strongly coupled a carrier may well trap itself and hop, which a large polaron's model doesn't describe. None of these numbers for the holes counts as a value, since the crystal would distort.", "The remaining notes are on the crystal's structure and ground state.", "The crystal lies 68 meV per atom above another structure of this formula, a measured one (COD 1536764) in space group P2_1/c."]}, "run_times": {"this_property": ["r²SCAN DFPT Γ-point phonons, permittivity and Born charges with their ground state (10 atoms, 5×5×5 k-mesh, further k-points of its own for the field's response): 15 s on 16 vCPUs (AMD EPYC).", "r²SCAN single point with band energies, 2 runs (10 atoms, 4×4×4 k-mesh): 8 s (bands at 56 k-points) and 9 s (bands at 49 k-points) on 4 vCPUs (AMD EPYC).", "Together these used 5.1 vCPU-minutes."]}}